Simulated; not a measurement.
{"formula": "CaMn8O16", "space_group": "Pc", "property": "effective masses", "method": {"name": "r²SCAN+U without spin–orbit coupling or phonons, as the bare bands' conductivity masses, averaged over each edge's carriers at 300 K", "program": "The DFT code and BoltzTraP2 26.3.1"}, "notes": ["A carrier's mass is the harmonic mean over directions.", "The distance to the next band is the least at one k-point, among the states within 0.1 eV of the edge.", "The moments are held in their order, which a real crystal may have lost at 300 K. Another order, even of nearly the same energy, can halve or double a heavy mass.", "Values are capped at 50 mₑ. A heavier mass is only rough, and the interpolation's noise can make it far too light.", "The calculated cell is nearly 8 copies of a smaller one. That folds the bands, so the next band can be the same one, brought from another wavevector.", "These masses can depend strongly on the U, and with the same U two codes differed by a quarter in one of our tests. Real carriers in such a crystal may hop as small polarons, which are left out.", "The remaining notes are on the crystal's structure and ground state.", "In our tests on oxides, the gap in r²SCAN with a U missed measured ones by 0.5 eV on average, and was about as often too wide as too narrow.", "r²SCAN+U can choose the wrong magnetic order, or give one to a crystal that really has none."], "caution": "Some of these results are doubtful; see the notes after them.", "values": {"electron_mass_mₑ": 8.7, "electron_masses_by_direction_mₑ": {"along b": 5.4, "at 5° from the normal to the bc plane": 6.3, "at 5° from c": "over 50"}, "electron_density_of_states_mass_mₑ": 9.9, "effective_density_of_conduction_states_at_300_K_per_cm3": 7.8e+20, "distance_to_the_next_conduction_band_of_its_spin_eV": 0.0, "hole_mass_mₑ": 6.3, "hole_masses_by_direction_mₑ": {"along b": 2.2, "at 6° from the normal to the bc plane": "over 50", "at 6° from c": "over 50"}, "hole_density_of_states_mass_mₑ": 8.5, "effective_density_of_valence_states_at_300_K_per_cm3": 6.2e+20, "distance_to_the_next_valence_band_of_its_spin_eV": 0.0}, "structure": {"cell": {"a": 9.228, "b": 5.823, "c": 13.398, "beta": 131.23}, "sites": [["Ca", "2a", -0.0317, 0.1121, -0.0245], ["Mn", "2a", 0.1022, 0.3758, 0.7675], ["Mn", "2a", 0.0991, 0.1241, 0.2711], ["Mn", "2a", 0.3865, 0.3808, 0.5705], ["Mn", "2a", 0.3963, 0.1183, 0.0779], ["Mn", "2a", 0.4469, 0.1193, 0.785], ["Mn", "2a", 0.4536, 0.3789, 0.2874], ["Mn", "2a", 0.7387, 0.1354, 0.5914], ["Mn", "2a", 0.7394, 0.361, 0.0904], ["O", "2a", 0.1817, 0.3725, 0.3837], ["O", "2a", 0.1799, 0.1062, 0.8979], ["O", "2a", 0.2647, 0.0982, 0.5999], ["O", "2a", 0.2746, 0.3623, 0.0959], ["O", "2a", 0.3287, 0.1295, 0.2973], ["O", "2a", 0.3291, 0.3731, 0.7928], ["O", "2a", 0.5231, 0.347, 0.0666], ["O", "2a", 0.5194, 0.1274, 0.5711], ["O", "2a", 0.5635, 0.3692, 0.7649], ["O", "2a", 0.5727, 0.1239, 0.2707], ["O", "2a", 0.6631, 0.1135, 0.9714], ["O", "2a", 0.6574, 0.3847, 0.4732], ["O", "2a", 0.8505, 0.1131, 0.2182], ["O", "2a", 0.8475, 0.3834, 0.7132], ["O", "2a", 0.9812, 0.3374, 0.1308], ["O", "2a", 0.9898, 0.1218, 0.6418]], "relaxed_in": "r²SCAN+U (U = 1.7 eV on Mn)", "starting_structure": "a calculated one from the Materials Project"}, "ground_state": {"method": "r²SCAN+U", "program": "dft", "energy_above_hull_meV_per_atom": 11, "magnetic_order": "antiferromagnetic", "kind_of_order_is_decided_in_this_method": false}, "notes_on_the_results": {"notes": ["Electrons: 5.41 mₑ along b, 6.32 at 5° from the normal to the bc plane and over 510 at 5° from c, with a harmonic mean of 8.70. Their density-of-states mass, with all bands and valleys, is 9.91 mₑ. At the edge's own wavevector, the next band of its spin lies 0.12 eV higher. Among the states within 0.1 eV of the edge, that vertical distance falls to zero.", "Holes: 2.16 mₑ along b, 71 at 6° from the normal to the bc plane and 1500 at 6° from c, with a harmonic mean of 6.28. Their density-of-states mass, with all bands and valleys, is 8.53 mₑ. At the edge's own wavevector, the next band of its spin lies 0.02 eV lower. Among the states within 0.1 eV of the edge, that vertical distance falls to zero.", "The gap of these bands, 0.59 eV, is well under HSE06's, 1.80, but HSE06 can overstate the gaps of such compounds, so either may be the nearer.", "The real crystal may be a metal, without these band edges.", "The remaining notes are on the crystal's structure and ground state.", "The magnetic order is undecided, since the lowest states are too close to rank with confidence."], "on_the_method": {"known_error": "We have no test on magnets or on bands as narrow as its electrons' and holes', whose masses depend strongly on the functional and the U, and whose real carriers often hop as small polarons."}}, "run_times": {"this_property": ["r²SCAN+U single point with band energies, 11 runs (100 atoms, 40 k-points, spin-polarised): from 4.1 min (bands at 1 k-point) to 61 min (bands at 132 k-points) on 16 vCPUs (Intel Xeon), summing to 5.4 h.", "BoltzTraP2, band interpolation and Boltzmann transport (100 atoms, 24 bands, 526 irreducible k-points): 11 s on 4 vCPUs (Intel Xeon).", "Together these used 86 vCPU-hours."]}}